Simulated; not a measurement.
{"formula": "V2O3", "space_group": "P-1", "property": "infrared spectrum", "method": {"name": "r²SCAN+U (U = 1 eV on V), from the harmonic vibrations at Γ and the Born charges, with those charges from Berry phases, and with the electronic permittivity in HSE06", "program": "dft", "known_error": "In our tests of r²SCAN on 200 measured infrared and Raman lines of 41 crystals, half of the frequencies were within 1.6% and nine in ten within 7%, soft ones worst, but no intensity was compared with a measurement; none of those tests was on a magnet."}, "notes": ["In our tests HSE06's electronic permittivity was 5% below the measured one in MnO, and 7 to 25% below PBEsol+U's in four oxides.", "By symmetry, the optical modes are 12Ag, seen in Raman spectra alone; and 15Au, seen in infrared spectra alone.", "Only a few kinds of bond are examined in naming a mode's motion, so it may also stretch others.", "The lines are at their harmonic, transverse frequencies. Stability away from Γ wasn't calculated. Intensities are areas, averaged over directions and for a mole of the formula as it's written. A relative one has the largest as 100, and is null where symmetry forbids the line. Only the main shares of the kinetic energy are given.", "The remaining notes are on the crystal's structure and ground state.", "In our tests on oxides, the gap in r²SCAN with a U missed measured ones by 0.5 eV on average, and was about as often too wide as too narrow.", "r²SCAN+U can choose the wrong magnetic order, or give one to a crystal that really has none.", "With a U, an order of the d orbitals can distort a crystal far more than it really does."], "caution": "The crystal's structure or ground state is in some doubt; see the notes after the results.", "structure": {"cell": {"a": 5.074, "b": 5.084, "c": 5.579, "alpha": 90.75, "beta": 116.88, "gamma": 119.15}, "sites": [["V", "1a", 0, 0, 0], ["V", "1g", 0, 0.5, 0.5], ["V", "2i", 0.3848, 0.1937, 0.5726], ["O", "2i", 0.1048, 0.8895, 0.7237], ["O", "2i", 0.1737, 0.7894, 0.275], ["O", "2i", 0.4922, 0.6044, 0.7204]], "relaxed_in": "r²SCAN+U (U = 1 eV on V)", "starting_structure": "a calculated one from the Alexandria database"}, "values": {"infrared_active_lines": 15, "strongest_line_cm-1": 478, "its_intensity_km_per_mol": 1339, "total_intensity_km_per_mol": 4769, "highest_polar_longitudinal_frequency_cm-1": 731, "lines": [{"frequency_cm-1": 206, "symmetry": "Au", "relative_intensity": 2, "raman_active": false, "kinetic_energy": "V 95%"}, {"frequency_cm-1": 230, "symmetry": "Au", "relative_intensity": 0, "raman_active": false, "kinetic_energy": "V 95%"}, {"frequency_cm-1": 237, "symmetry": "Ag", "relative_intensity": null, "raman_active": true, "kinetic_energy": "V 95%"}, {"frequency_cm-1": 256, "symmetry": "Au", "relative_intensity": 1, "raman_active": false, "kinetic_energy": "V 95%"}, {"frequency_cm-1": 287, "symmetry": "Ag", "relative_intensity": null, "raman_active": true, "kinetic_energy": "V 68%, O 32%"}, {"frequency_cm-1": 303, "symmetry": "Au", "relative_intensity": 1, "raman_active": false, "kinetic_energy": "V 70%, O 30%"}, {"frequency_cm-1": 312, "symmetry": "Ag", "relative_intensity": null, "raman_active": true, "kinetic_energy": "V 82%, O 18%"}, {"frequency_cm-1": 314, "symmetry": "Au", "relative_intensity": 5, "raman_active": false, "kinetic_energy": "V 64%, O 36%"}, {"frequency_cm-1": 355, "symmetry": "Au", "relative_intensity": 36, "raman_active": false, "kinetic_energy": "V 57%, O 43%"}, {"frequency_cm-1": 368, "symmetry": "Ag", "relative_intensity": null, "raman_active": true, "kinetic_energy": "O 73%, V 27%"}, {"frequency_cm-1": 377, "symmetry": "Au", "relative_intensity": 34, "raman_active": false, "kinetic_energy": "O 64%, V 36%"}, {"frequency_cm-1": 380, "symmetry": "Ag", "relative_intensity": null, "raman_active": true, "kinetic_energy": "O 97%"}, {"frequency_cm-1": 397, "symmetry": "Au", "relative_intensity": 2, "raman_active": false, "kinetic_energy": "O 58%, V 42%"}, {"frequency_cm-1": 422, "symmetry": "Ag", "relative_intensity": null, "raman_active": true, "kinetic_energy": "O 96%"}, {"frequency_cm-1": 436, "symmetry": "Au", "relative_intensity": 13, "raman_active": false, "kinetic_energy": "O 85%, V 15%", "motion": "stretches V–O"}, {"frequency_cm-1": 437, "symmetry": "Ag", "relative_intensity": null, "raman_active": true, "kinetic_energy": "O 98%", "motion": "stretches V–O"}, {"frequency_cm-1": 450, "symmetry": "Au", "relative_intensity": 56, "raman_active": false, "kinetic_energy": "O 52%, V 48%", "motion": "stretches V–O"}, {"frequency_cm-1": 472, "symmetry": "Ag", "relative_intensity": null, "raman_active": true, "kinetic_energy": "O 95%", "motion": "stretches V–O"}, {"frequency_cm-1": 478, "symmetry": "Au", "relative_intensity": 100, "raman_active": false, "kinetic_energy": "O 78%, V 22%", "motion": "stretches V–O"}, {"frequency_cm-1": 503, "symmetry": "Au", "relative_intensity": 59, "raman_active": false, "kinetic_energy": "O 59%, V 41%", "motion": "stretches V–O"}, {"frequency_cm-1": 508, "symmetry": "Ag", "relative_intensity": null, "raman_active": true, "kinetic_energy": "O 97%"}, {"frequency_cm-1": 529, "symmetry": "Au", "relative_intensity": 0, "raman_active": false, "kinetic_energy": "O 95%", "motion": "stretches V–O"}, {"frequency_cm-1": 534, "symmetry": "Ag", "relative_intensity": null, "raman_active": true, "kinetic_energy": "O 97%", "motion": "stretches V–O"}, {"frequency_cm-1": 556, "symmetry": "Au", "relative_intensity": 16, "raman_active": false, "kinetic_energy": "O 93%", "motion": "stretches V–O"}, {"frequency_cm-1": 563, "symmetry": "Ag", "relative_intensity": null, "raman_active": true, "kinetic_energy": "O 91%", "motion": "stretches V–O"}, {"frequency_cm-1": 585, "symmetry": "Au", "relative_intensity": 30, "raman_active": false, "kinetic_energy": "O 98%", "motion": "stretches V–O"}, {"frequency_cm-1": 658, "symmetry": "Ag", "relative_intensity": null, "raman_active": true, "kinetic_energy": "O 100%", "motion": "stretches V–O"}]}, "ground_state": {"method": "r²SCAN+U", "program": "dft", "energy_above_hull_meV_per_atom": 62, "magnetic_order": "antiferromagnetic"}, "notes_on_the_results": {"notes": ["The Born charges, as means over directions and each element's atoms, are 3.49 for V and −2.33 for O. A line's dipole needn't follow from the mean Born charges, since their principal values run from 2.33 to 5.29 for V and from −3.53 to −1.50 for O.", "The remaining notes are on the crystal's structure and ground state.", "The crystal's relaxation began in space group R-3 with 10 atoms in the primitive cell, and didn't keep that symmetry.", "The crystal lies 62 meV per atom above another structure of this formula, a measured one (COD 1532125) in space group C2/c.", "Against the structure on which the magnetic orders were first compared, the lowest one's relaxation strains the crystal by up to 1.1% and shifts atoms by up to 0.05 Å."]}, "run_times": {"this_property": ["r²SCAN+U finite-difference Γ-point phonons with their ground state (20 atoms, 108 k-points, spin-polarised): 29 min on 16 vCPUs (Intel Xeon).", "r²SCAN+U single point with Berry-phase polarisation, 31 runs (20 atoms, 245 k-points, spin-polarised): 50 s to 3.1 min each on 16 vCPUs (Intel Xeon), summing to 69 min.", "HSE06 single point (20 atoms, 36 k-points, spin-polarised): 28 min on 16 vCPUs (Intel Xeon).", "HSE06 DFPT permittivity and Born charges with their ground state (20 atoms, 36 k-points, further k-points of its own for the field's response, spin-polarised): 6.7 min on 32 vCPUs (Intel Xeon).", "Together these used 37 vCPU-hours."]}}